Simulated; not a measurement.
{"series": "Exchange of Me in Hf(MeCp)2Me(OMe) with a co-reactant, in the gas", "what_changes": "the co-reactant", "about": "These values are gathered from the members' own records, and the series may have further members that aren't given here. A pair of members is compared in the methods that have both. The methods disagree on it if two put it in opposite orders, each by more than any stated margin, and it's otherwise too close to tell if one is within that margin. Signs are counted likewise. A percentage is null where the mean size is within the margin. Agreement between methods doesn't show that they're right.", "quantities": [{"quantity": "the reaction's enthalpy at 298 K, in kJ/mol", "methods_and_checks": ["Single points, in Gaussian bases, on PBE0-D3(BJ) structures, with shared vibrational and spin–orbit terms. CCSD(T) is in a triple-zeta basis, with MP2's correction to quadruple zeta. A member may never have been made. The check that follows covers only the members that are marked as within it. On 30 measured exchange enthalpies (nearly all the mean, per ligand, of replacing all of a centre's halides, methyls or hydrides with HF or water), ωB97M-V is off by a mean of 5 kJ/mol (11%), and passes the marks that were set beforehand."], "members": [{"member": "HF, which leaves F on the centre and gives H–Me", "note": "It's within the check.", "ωB97M-V": -205.8, "PBE0-D3(BJ)": -199.7, "r²SCAN-D4": -217.2, "ωB97M(2)": -203.5, "CCSD(T)": -207.3}, {"member": "NH3, which leaves NH2 on the centre and gives H–Me", "ωB97M-V": -89.4, "PBE0-D3(BJ)": -86.5, "r²SCAN-D4": -95.2, "ωB97M(2)": -90.7, "CCSD(T)": -92.0}, {"member": "H2O, which leaves OH on the centre and gives H–Me", "ωB97M-V": -143.6, "PBE0-D3(BJ)": -138.5, "r²SCAN-D4": -152.3, "ωB97M(2)": -143.9, "CCSD(T)": -146.7}], "agreement": {"margin": 4.0, "all methods": {"on_each_member's_sign": {"agree": 3, "disagree": 0}, "on_each_pair's_order": {"agree": 3, "disagree": 0}}, "PBE0-D3(BJ) against ωB97M-V": {"on_each_member's_sign": {"agree": 3, "disagree": 0}, "on_each_pair's_order": {"agree": 3, "disagree": 0}, "mean_difference": 4.7, "mean_absolute_difference_as_percent_of_the_mean_size": 3.2, "mean_absolute_difference_in_changes_between_members_as_percent_of_their_mean_size": 2.7}, "r²SCAN-D4 against ωB97M-V": {"on_each_member's_sign": {"agree": 3, "disagree": 0}, "on_each_pair's_order": {"agree": 3, "disagree": 0}, "mean_difference": -8.63, "mean_absolute_difference_as_percent_of_the_mean_size": 5.9, "mean_absolute_difference_in_changes_between_members_as_percent_of_their_mean_size": 4.8}, "ωB97M(2) against ωB97M-V": {"on_each_member's_sign": {"agree": 3, "disagree": 0}, "on_each_pair's_order": {"agree": 3, "disagree": 0}, "mean_difference": 0.233, "mean_absolute_difference_as_percent_of_the_mean_size": 0.9, "mean_absolute_difference_in_changes_between_members_as_percent_of_their_mean_size": 3.1}, "CCSD(T) against ωB97M-V": {"on_each_member's_sign": {"agree": 3, "disagree": 0}, "on_each_pair's_order": {"agree": 3, "disagree": 0}, "mean_difference": -2.4, "mean_absolute_difference_as_percent_of_the_mean_size": 1.6, "mean_absolute_difference_in_changes_between_members_as_percent_of_their_mean_size": 1.4}}}, {"quantity": "the saddle point's enthalpy over the separate reactants at 298 K, in kJ/mol", "methods_and_checks": ["Single points, in Gaussian bases, on PBE0-D3(BJ) structures, with shared vibrational and spin–orbit terms. CCSD(T) is in a triple-zeta basis, with MP2's correction to quadruple zeta. A member may never have been made. The check that follows covers only the members that are marked as within it. A check on 9 measured activation energies (of β-hydride elimination from alkyls of B, Al and Ga, and of the decay of SiH4, Si2H6 and GeH4) missed its marks, as only 5 gave a saddle in PBE0. With ωB97M-V added for such saddles, 9 of the same cases give one, and ωB97M-V is off by a mean of 10 kJ/mol (6.3%), and most on Si2H6, whose saddle lies under its products. Its changes between like molecules are 83% off, and too few are clear for a verdict. Any complex of the two reactants isn't calculated here. Where a Lewis acid meets a base such as NH3 or H2O, the barrier from their complex can be higher by 100 kJ/mol or more."], "members": [{"member": "HF, which leaves F on the centre and gives H–Me", "ωB97M-V": 4.4, "PBE0-D3(BJ)": 4.4, "r²SCAN-D4": -7.6, "ωB97M(2)": 8.6, "CCSD(T)": 13.0}, {"member": "NH3, which leaves NH2 on the centre and gives H–Me", "ωB97M-V": 99.9, "PBE0-D3(BJ)": 92.4, "r²SCAN-D4": 88.0, "ωB97M(2)": 100.9, "CCSD(T)": 99.3}, {"member": "H2O, which leaves OH on the centre and gives H–Me", "ωB97M-V": 52.4, "PBE0-D3(BJ)": 49.4, "r²SCAN-D4": 39.4, "ωB97M(2)": 54.0, "CCSD(T)": 54.2}], "agreement": {"margin": 4.0, "all methods": {"on_each_member's_sign": {"agree": 2, "disagree": 1}, "on_each_pair's_order": {"agree": 3, "disagree": 0}}, "PBE0-D3(BJ) against ωB97M-V": {"on_each_member's_sign": {"agree": 3, "disagree": 0}, "on_each_pair's_order": {"agree": 3, "disagree": 0}, "mean_difference": -3.5, "mean_absolute_difference_as_percent_of_the_mean_size": 6.7, "mean_absolute_difference_in_changes_between_members_as_percent_of_their_mean_size": 7.9}, "r²SCAN-D4 against ωB97M-V": {"on_each_member's_sign": {"agree": 2, "disagree": 1}, "on_each_pair's_order": {"agree": 3, "disagree": 0}, "mean_difference": -12.3, "mean_absolute_difference_as_percent_of_the_mean_size": 23.5, "mean_absolute_difference_in_changes_between_members_as_percent_of_their_mean_size": 1.2}, "ωB97M(2) against ωB97M-V": {"on_each_member's_sign": {"agree": 3, "disagree": 0}, "on_each_pair's_order": {"agree": 3, "disagree": 0}, "mean_difference": 2.27, "mean_absolute_difference_as_percent_of_the_mean_size": 4.3, "mean_absolute_difference_in_changes_between_members_as_percent_of_their_mean_size": 3.4}, "CCSD(T) against ωB97M-V": {"on_each_member's_sign": {"agree": 3, "disagree": 0}, "on_each_pair's_order": {"agree": 3, "disagree": 0}, "mean_difference": 3.27, "mean_absolute_difference_as_percent_of_the_mean_size": 7.0, "mean_absolute_difference_in_changes_between_members_as_percent_of_their_mean_size": 9.6}}}]}